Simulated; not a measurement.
{"series": "The ions of M(CO)2(PH3), in the gas", "what_changes": "the central atom, M", "about": "These values are gathered from the members' own records, and the series may have further members that aren't given here. A pair of members is compared in the methods that have both. The methods disagree on it if two put it in opposite orders, each by more than any stated margin, and it's otherwise too close to tell if one is within that margin. Signs are counted likewise. A percentage is null where the mean size is within the margin. Agreement between methods doesn't show that they're right.", "quantities": [{"quantity": "the vertical ionisation energy, in eV", "methods_and_checks": ["Single points in PySCF, in a triple-zeta basis with diffuse functions (quadruple zeta for CCSD(T)), on ωB97X-D3(BJ) structures, with a shared spin–orbit shift and, unless the value is vertical, zero-point energy. A member may never have been made. The check that follows covers only the members that are marked as within it. On 24 measured vertical ionisation energies of transition metals' compounds (d⁰ and d¹⁰ halides and oxides, metallocenes and two carbonyls), ωB97M-V is off by a mean of 0.22 eV (2.3%), which passes the limit of 5% that was set beforehand, as do its trends."], "agreement": {"margin": 0.05, "all methods": {"on_each_pair's_order": {"agree": 9, "disagree": 1}}, "PBE0-D3(BJ) against ωB97M-V": {"on_each_pair's_order": {"agree": 10, "disagree": 0}, "mean_difference": 0.106}, "r²SCAN-D4 against ωB97M-V": {"on_each_pair's_order": {"agree": 10, "disagree": 0}, "mean_difference": 0.244, "mean_absolute_difference_as_percent_of_the_mean_size": 3.3}, "B2GP-PLYP-D3(BJ) against ωB97M-V": {"on_each_pair's_order": {"agree": 9, "disagree": 1}, "mean_difference": 0.598, "mean_absolute_difference_as_percent_of_the_mean_size": 8.1}, "CCSD(T) against ωB97M-V": {"on_each_pair's_order": {"agree": 10, "disagree": 0}, "mean_difference": 0.282, "mean_absolute_difference_as_percent_of_the_mean_size": 3.8}}}, {"quantity": "the adiabatic ionisation energy, in eV", "methods_and_checks": ["Single points in PySCF, in a triple-zeta basis with diffuse functions (quadruple zeta for CCSD(T)), on ωB97X-D3(BJ) structures, with a shared spin–orbit shift and, unless the value is vertical, zero-point energy. A member may never have been made. Each ion has the lowest form that any start reached. Other isomers weren't searched for, and may lie lower. The check that follows covers only the members that are marked as within it. On 23 measured adiabatic ionisation energies of transition metals' compounds (small oxides, carbonyls, Cp compounds and three monofluorides), ωB97M-V is off by a mean of 0.22 eV (2.9%), which passes the limit of 5% that was set beforehand, as do its trends."], "agreement": {"margin": 0.05, "all methods": {"on_each_pair's_order": {"agree": 6, "disagree": 1, "too_close_to_tell": 3}}, "PBE0-D3(BJ) against ωB97M-V": {"on_each_pair's_order": {"agree": 7, "disagree": 0, "too_close_to_tell": 3}, "mean_difference": 0.192, "mean_absolute_difference_as_percent_of_the_mean_size": 2.8}, "r²SCAN-D4 against ωB97M-V": {"on_each_pair's_order": {"agree": 6, "disagree": 0, "too_close_to_tell": 4}, "mean_difference": 0.408, "mean_absolute_difference_as_percent_of_the_mean_size": 5.9}, "B2GP-PLYP-D3(BJ) against ωB97M-V": {"on_each_pair's_order": {"agree": 6, "disagree": 1, "too_close_to_tell": 3}, "mean_difference": 0.7, "mean_absolute_difference_as_percent_of_the_mean_size": 10.1}, "CCSD(T) against ωB97M-V": {"on_each_pair's_order": {"agree": 7, "disagree": 0, "too_close_to_tell": 3}, "mean_difference": 0.346, "mean_absolute_difference_as_percent_of_the_mean_size": 5.0}}}, {"quantity": "the adiabatic electron affinity, in eV"}, {"quantity": "the peak of the total cross section for ionisation by electrons, in Å²", "methods_and_checks": ["The binary-encounter-Bethe (BEB) model, on PySCF's Hartree–Fock orbitals with its threshold moved to DFT's ionisation energy, or on G₀W₀'s levels from ωB97X-D3(BJ). Both have core potentials beyond Ne. On 1 measured peak cross section of a transition metal's compound, BEB on Hartree–Fock's levels is off by 0.30 Å² (2.0%), but that is too few to judge."], "agreement": {"BEB on G₀W₀'s levels against BEB on Hartree–Fock's levels": {"on_each_pair's_order": {"agree": 10, "disagree": 0}, "mean_difference": 2.42, "mean_absolute_difference_as_percent_of_the_mean_size": 15.3}}}, {"quantity": "the mean static electronic polarisability, in Å³", "methods_and_checks": ["ωB97M-V without its VV10 term, in PySCF, with all electrons in x2c-TZVPPall and diffuse functions. The polarisability is the electronic part alone, from the dipole in small static fields. The check that follows covers only the members that are marked as within it. On 16 measured polarisabilities (of hydrides, halides, three metallocenes and OsO4), ωB97M-V is off by a mean of 0.31 Å³ (3.6%), which passes the limit of 6% that was set beforehand, as do its trends."]}]}